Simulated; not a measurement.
{"what": "The passage of one Co atom through monolayer GaS with one S vacancy in the upper face.", "series": ["Metals through monolayer GaS with one S vacancy in the upper face (the metal changes)", "Co through openings in monolayer GaS (the opening changes)", "Co through sheets with one chalcogen vacancy in the upper face (the sheet changes)"], "method": "Plane-wave PAW DFT in our DFT code, with a smooth cutoff about 510 eV, Gaussian smearing of 0.01 eV, a dipole correction and a search for lower electronic states at each minimum and top. Structures, and every value that names no other method, are from r²SCAN+rVV10 on Γ alone, at its own lattice constant. The values of HSE06+rVV10, rev-vdW-DF2, RPBE are single points at those structures, and not their own minima or saddles. HSE06's rVV10 has our DFT code's own fitted damping. RPBE has no dispersion. Each value under energies includes the change that r²SCAN+rVV10 gave on a Γ-centred 3×3 k-mesh. The periodic cell is neutral, with one guest, and the sheet free-standing, with no substrate, metal film or field. Energies are static, with no zero-point or thermal terms, and with collinear spin and no spin–orbit coupling.", "search": "The learned potential PET-MAD-S 1.6 proposed the structures: it dropped the atom on up to ten spots of each face (or of one, where they're alike) and put it at 16 random places in the sheet, all within 2.7 Å of the defect's middle, and relaxed 5 ways through, of which 1 had its minima relaxed in DFT. The minima and tops given here were then relaxed in r²SCAN+rVV10, with every atom free and the cell fixed, the tops by a climbing elastic band. The atom was also dropped into the widest channel, and straight over the potential's best landing, in r²SCAN+rVV10 itself. The path is the lowest over all those hops, which may be joined through copies by symmetry. Hops that looked far lower than the highest weren't climbed. No path was tried on which the atom stays behind in place of one of the sheet's, so a lower route may exist.", "lab_check": "The barriers are unchecked, as we found no measured one for a metal's passage through a known opening. Against related measurements, mostly on supported sheets or bulk crystals, r²SCAN+rVV10 missed two of our marks. Taking a top under the free atom's energy plus 0.3 eV as passable, it gave 4 of 5 reported outcomes (3 of them inferred with DFT's help), but not the only one that was blocked, Au at bilayer silica. For K on graphene it gave a binding 46% (0.46 eV) stronger, and a height just over 7% lower, than those on graphite, against marks of 25% and 7%. It met our marks on 6 bond lengths in graphene's holes (1.2% off on average; 4 are EXAFS fits of N-doped carbon powders) and on adatoms' sites and magnetism (5 of 6 right, but not Co's site).", "known_errors": "The search can miss a lower path or minimum. A second one, with other random starts and twice the effort, moved 5 of 58 random cases' barriers by over 0.1 eV: one down by 0.4 eV (53%), and four up by 8 to 14%. Another learned potential led DFT to a barrier over 0.1 eV lower in 2 of 27 (by 4 to 5%), and to such a deeper minimum in 1 of 28 (by 7% of its binding). Cells about twice as large moved 10 barriers by 0.05 eV on average (1.5% of their mean, but 45% of the smallest), and their binding energies by up to 7%, though the cases that depend most on the k-mesh weren't among them. In 4 cases VASP, on the same structures, differed by up to 0.02 eV in the barrier (at most 8%) and up to 0.13 eV in the binding energy (29% of that one).", "definitions": "A minimum counts if the guest has pulled none of the sheet's atoms from its place and lies within 3.5 Å of the defect's axis, or else only where no other was found. A landing is the lowest such one that an atom dropped from that side relaxed into, which can lie within the sheet, or at which the proposed paths stopped at over 2.8 Å from the middle on that side, if the way from there has the same top. A barrier is the path's top over that landing, so it leaves out the energy to get away again afterwards. The binding energy is the free atom's and the empty sheet's, less that of the deepest minimum that counts, which needn't lie on the path. A height is over the sheet's middle plane, as that lies about the atom. The solid metal is hcp Co. An atom is out of its place if it has lost over half of its bonds or, except at a landing, if the guest has taken its site. Such exchanges weren't searched for, and can lie much deeper.", "empty_sheet": {"cell": "Ga32S31", "unstrained_lattice_constant_A": 3.577, "faces_are_alike": false, "widest_straight_channel_radius_to_the_nuclei_A": 1.96, "cell_moment_muB": {"r²SCAN+rVV10": 0.0, "HSE06+rVV10": 0.0, "rev-vdW-DF2": 0.0, "RPBE": 0.0}, "highest_filled_and_lowest_empty_level_from_the_upper_vacuum_eV": {"r²SCAN+rVV10": [-6.12, -4.05], "HSE06+rVV10": [-6.36, -3.89]}, "about": "This is the lowest form that was found from starts near the plain cut. One whose atoms have hopped to other sites could be lower.", "largest_move_as_the_opening_relaxed_A": 0.27}, "free_atom_moment_muB": {"r²SCAN+rVV10": 3.0, "HSE06+rVV10": 3.0, "rev-vdW-DF2": 3.0, "RPBE": 3.0}, "outcome": "A trap lies on the path, out of which the atom has to climb about 3.1 eV in r²SCAN+rVV10, more than the barrier from above. On the way from below the atom meets a trap, out of which it has to climb about 2.3 eV in r²SCAN+rVV10, more than the barrier from that side.", "energies": {"barrier_from_above_eV": {"r²SCAN+rVV10": 1.44, "HSE06+rVV10": 1.45, "rev-vdW-DF2": 1.2, "RPBE": 1.28}, "barrier_from_below_eV": {"r²SCAN+rVV10": 0.45, "HSE06+rVV10": 0.76, "rev-vdW-DF2": 0.23, "RPBE": 0.43}, "binding_energy_eV": {"r²SCAN+rVV10": 4.94, "HSE06+rVV10": 3.84, "rev-vdW-DF2": 5.15, "RPBE": 4.3}, "top_over_the_free_atom_eV": {"r²SCAN+rVV10": -1.81, "HSE06+rVV10": -0.88, "rev-vdW-DF2": -2.16, "RPBE": -1.3}, "top_over_the_deepest_minimum_eV": {"r²SCAN+rVV10": 3.13, "HSE06+rVV10": 2.97, "rev-vdW-DF2": 2.99, "RPBE": 3.0}, "deepest_minimum_over_the_solid_metal_eV": {"r²SCAN+rVV10": -0.04}, "top_over_the_solid_metal_eV": {"r²SCAN+rVV10": 3.09}}, "agreement": {"barrier_from_above": "The 4 functionals span 0.25 eV (17% of r²SCAN+rVV10's value), and agree on the sign.", "binding_energy": "The 4 functionals span 1.31 eV (27% of r²SCAN+rVV10's value), and agree on the sign.", "top_over_the_free_atom": "The 4 functionals span 1.28 eV (71% of r²SCAN+rVV10's value), and agree on the sign."}, "landing_from_above": {"height_A": 2.38, "nearest_neighbours_A": {"Ga": [2.34, 2.34, 2.34]}, "guest_hirshfeld_moment_muB": 1.4, "guest_bader_charge_e": -0.08, "largest_move_of_a_sheet_atom_A": 0.23, "cell_moment_muB": {"r²SCAN+rVV10": 1.0, "HSE06+rVV10": 1.0, "rev-vdW-DF2": 1.0, "RPBE": 1.0}, "highest_filled_and_lowest_empty_level_from_the_upper_vacuum_eV": {"r²SCAN+rVV10": [-5.67, -4.15], "HSE06+rVV10": [-6.25, -3.79]}}, "landing_from_below": {"height_A": -3.19, "nearest_neighbours_A": {"S": [2.19, 2.27, 2.27], "Ga": [2.32]}, "guest_hirshfeld_moment_muB": 1.83, "guest_bader_charge_e": 0.61, "sheet_bonds_opened": ["Ga–S from 2.33 to 3.40 Å"], "largest_move_of_a_sheet_atom_A": 0.83, "cell_moment_muB": {"r²SCAN+rVV10": 1.0, "HSE06+rVV10": 1.0, "rev-vdW-DF2": 1.0, "RPBE": 1.0}, "highest_filled_and_lowest_empty_level_from_the_upper_vacuum_eV": {"r²SCAN+rVV10": [-5.2, -4.63], "HSE06+rVV10": [-5.3, -4.53]}}, "deepest_minimum": {"height_A": 0.1, "nearest_neighbours_A": {"Ga": [2.27, 2.27, 2.27, 2.41, 2.41, 2.41]}, "guest_hirshfeld_moment_muB": 0.81, "guest_bader_charge_e": -0.33, "largest_move_of_a_sheet_atom_A": 0.11, "cell_moment_muB": {"r²SCAN+rVV10": 1.0, "HSE06+rVV10": 1.0, "rev-vdW-DF2": 1.0, "RPBE": 1.0}, "highest_filled_and_lowest_empty_level_from_the_upper_vacuum_eV": {"r²SCAN+rVV10": [-5.53, -4.19], "HSE06+rVV10": [-5.88, -3.65]}}, "top_of_the_path": {"height_A": -1.47, "nearest_neighbours_A": {"Ga": [2.29, 2.29, 2.29], "S": [2.3, 2.31, 2.35]}, "guest_hirshfeld_moment_muB": 1.16, "guest_bader_charge_e": 0.3, "largest_move_of_a_sheet_atom_A": 0.25, "cell_moment_muB": {"r²SCAN+rVV10": 1.0, "HSE06+rVV10": 1.0, "rev-vdW-DF2": 1.0, "RPBE": 1.0}, "highest_filled_and_lowest_empty_level_from_the_upper_vacuum_eV": {"r²SCAN+rVV10": [-5.56, -4.33], "HSE06+rVV10": [-5.68, -4.17]}, "energy_of_bending_the_sheet_alone_eV": 0.93}, "path": {"about": "From above to below, in r²SCAN+rVV10, without the finer mesh. Energies count from the landing from above, and the images' include the smearing's entropy.", "steps": [{"minimum_eV": 0.0, "height_A": 2.38, "nearest_neighbours_A": {"Ga": [2.34, 2.34, 2.34]}}, {"hop": "climbed", "top_eV": 0.68, "images_height_A": [2.38, 1.9, 1.2, 0.52, 0.1, 0.1], "images_eV": [0.0, 0.22, 0.68, -0.3, -1.43, -1.6], "images_cell_moment_muB": [1.0, 1.0, 1.0, 1.0, 1.0, 1.0]}, {"minimum_eV": -1.6, "height_A": 0.1, "nearest_neighbours_A": {"Ga": [2.27, 2.27, 2.27, 2.41, 2.41, 2.41]}}, {"hop": "climbed", "top_eV": 1.48, "images_height_A": [0.1, 0.49, 0.49, 0.35, 0.17, -0.3, -0.79, -1.47, -2.41], "images_eV": [-1.6, -1.08, 0.4, 0.58, 0.47, 0.98, 1.21, 1.48, 1.13], "images_cell_moment_muB": [1.0, 1.0, 1.0, 1.0, 1.0, 1.0, 1.0, 1.0, 1.0], "its_dips_relaxed": [{"minimum_eV": -0.21, "height_A": 0.02, "nearest_neighbours_A": {"Ga": [2.38, 2.39, 2.4, 2.4, 2.41, 2.47], "S": [2.48]}}]}, {"minimum_eV": 1.13, "height_A": -2.41, "nearest_neighbours_A": {"S": [2.11, 2.25, 2.35], "Ga": [2.26, 2.35]}}, {"hop": "climbed", "top_eV": 1.39, "images_height_A": [-2.41, -2.44, -2.81, -3.09, -3.19], "images_eV": [1.13, 1.18, 1.34, 1.39, 1.08], "images_cell_moment_muB": [1.0, 1.0, 1.0, 1.0, 1.0]}, {"minimum_eV": 1.08, "height_A": -3.19, "nearest_neighbours_A": {"S": [2.19, 2.27, 2.27], "Ga": [2.32]}}], "crosses_this_far_from_the_axis_A": 0.0}, "structures": {"about": "Cartesian positions in Å, from r²SCAN+rVV10, of the guest and of 24 of the sheet's atoms about its way.", "cell": [[14.308, 0.0, 0.0], [-7.154, 12.391, 0.0], [0.0, 0.0, 19.0]], "empty": ["Ga -1.56 0.90 1.17", "Ga -1.74 1.00 -1.29", "S 0.00 0.00 -2.47", "S -1.74 2.99 2.26", "S -1.79 3.10 -2.29", "Ga 1.77 -5.13 1.24", "Ga 1.78 -5.15 -1.20", "Ga 0.00 -1.80 1.17", "Ga 0.00 -2.01 -1.29", "S 1.72 -3.00 2.26", "S 1.79 -3.10 -2.29", "Ga 1.56 0.90 1.17", "Ga 1.74 1.00 -1.29", "S 3.46 0.01 2.26", "S 3.58 0.00 -2.29", "S 1.74 2.99 2.26", "S 1.79 3.10 -2.29", "Ga 3.57 -2.06 1.22", "Ga 3.59 -2.07 -1.22", "Ga 5.32 1.03 1.24", "S -3.46 0.01 2.26", "S -3.58 0.00 -2.29", "S -1.72 -3.00 2.26", "S -1.79 -3.10 -2.29"], "landing_from_above": ["Co 0.00 0.00 2.36", "Ga -1.76 1.02 1.19", "Ga -1.79 1.03 -1.25", "S 0.00 0.00 -2.32", "S -1.78 3.09 2.30", "S -1.79 3.11 -2.31", "Ga 1.79 -5.16 1.23", "Ga 1.79 -5.16 -1.21", "Ga 0.00 -2.03 1.20", "Ga 0.00 -2.07 -1.25", "S 1.78 -3.08 2.30", "S 1.80 -3.10 -2.31", "Ga 1.76 1.02 1.19", "Ga 1.79 1.03 -1.25", "S 3.56 0.00 2.30", "S 3.59 -0.01 -2.31", "S 1.78 3.09 2.30", "S 1.79 3.11 -2.31", "Ga 3.57 -2.06 1.22", "Ga 3.58 -2.06 -1.22", "Ga 5.36 1.03 1.23", "S -3.56 0.00 2.30", "S -3.59 -0.01 -2.31", "S -1.78 -3.08 2.30", "S -1.80 -3.10 -2.31"], "landing_from_below": ["Co 0.00 -1.99 -2.99", "Ga -1.42 0.97 1.14", "Ga -1.70 0.99 -1.32", "S 0.00 0.18 -2.65", "S -1.74 3.06 2.25", "S -1.79 3.13 -2.29", "Ga 1.77 -5.11 1.25", "Ga 1.79 -5.19 -1.21", "Ga 0.00 -1.79 1.53", "Ga 0.00 -2.65 -0.76", "S 1.80 -3.08 2.39", "S 1.86 -3.16 -2.41", "Ga 1.43 0.97 1.14", "Ga 1.71 1.00 -1.33", "S 3.39 0.04 2.19", "S 3.57 0.00 -2.31", "S 1.74 3.06 2.25", "S 1.79 3.13 -2.29", "Ga 3.52 -2.05 1.22", "Ga 3.57 -2.05 -1.23", "Ga 5.30 1.04 1.23", "S -3.39 0.04 2.20", "S -3.57 0.00 -2.31", "S -1.80 -3.08 2.39", "S -1.86 -3.15 -2.41"], "deepest_minimum": ["Co 0.00 0.00 -0.03", "Ga -1.62 0.94 1.25", "Ga -1.75 1.01 -1.34", "S 0.00 0.00 -2.56", "S -1.77 3.03 2.29", "S -1.80 3.12 -2.31", "Ga 1.77 -5.14 1.24", "Ga 1.78 -5.16 -1.20", "Ga 0.00 -1.88 1.25", "Ga 0.00 -2.03 -1.34", "S 1.74 -3.05 2.29", "S 1.80 -3.12 -2.31", "Ga 1.62 0.94 1.25", "Ga 1.75 1.01 -1.34", "S 3.51 0.01 2.29", "S 3.60 0.00 -2.31", "S 1.77 3.03 2.29", "S 1.80 3.12 -2.31", "Ga 3.55 -2.05 1.22", "Ga 3.57 -2.06 -1.21", "Ga 5.34 1.04 1.24", "S -3.51 0.01 2.29", "S -3.60 0.00 -2.31", "S -1.74 -3.05 2.29", "S -1.80 -3.12 -2.31"], "top_of_the_path": ["Co 1.81 -1.05 -1.54", "Ga -1.46 0.84 1.18", "Ga -1.73 1.00 -1.24", "S -0.05 0.03 -2.50", "S -1.72 2.98 2.26", "S -1.78 3.10 -2.26", "Ga 1.75 -5.12 1.22", "Ga 1.79 -5.13 -1.21", "Ga -0.15 -1.80 1.22", "Ga -0.20 -2.10 -1.26", "S 1.68 -2.97 2.19", "S 1.85 -3.18 -2.41", "Ga 1.49 1.03 1.22", "Ga 1.72 1.22 -1.26", "S 3.41 0.03 2.19", "S 3.67 -0.01 -2.41", "S 1.77 3.09 2.36", "S 1.80 3.19 -2.35", "Ga 3.53 -2.04 1.15", "Ga 3.79 -2.19 -1.31", "Ga 5.31 1.04 1.22", "S -3.43 0.00 2.26", "S -3.57 -0.01 -2.26", "S -1.80 -3.08 2.36", "S -1.86 -3.15 -2.35"]}, "run_times": ["relaxation with r²SCAN+rVV10 in our DFT code (4 atoms): 8 s on 8 vCPUs (AMD EPYC).", "starting structures, relaxed by the learned potential PET-MAD-S 1.6 (63 atoms): 28 s on 4 vCPUs (AMD EPYC).", "r²SCAN+rVV10 relaxations in our DFT code, with searches for lower electronic states, 25 runs (63 to 64 atoms): 27 to 847 s each on 16 vCPUs (AMD EPYC, Intel Xeon).", "a search for resting places and paths, by the learned potential PET-MAD-S 1.6 (64 atoms): 604 s on 8 vCPUs (AMD EPYC).", "r²SCAN+rVV10 climbing elastic band in our DFT code, with a search for lower electronic states at its top, 3 runs (64 atoms): 775 to 2,225 s each on 16 vCPUs (AMD EPYC).", "single points in our DFT code, with searches for lower electronic states, by r²SCAN+rVV10, rev-vdW-DF2, RPBE, 6 runs (1 to 64 atoms): 174 to 701 s each on 16 vCPUs (AMD EPYC).", "HSE06+rVV10 single point in our DFT code, started from r²SCAN+rVV10's, with searches for lower electronic states, 5 runs (1 to 64 atoms): 22 to 55 s each on one H200.", "single points in our DFT code, with searches for lower electronic states, by r²SCAN+rVV10 (63 atoms): 44 s on 16 vCPUs (AMD EPYC).", "HSE06+rVV10 single point in our DFT code, started from r²SCAN+rVV10's, with searches for lower electronic states (63 atoms): 439 s on 16 vCPUs (AMD EPYC).", "r²SCAN+rVV10 relaxation of the solid metal in our DFT code (2 atoms): 12 s on 8 vCPUs (AMD EPYC)."]}